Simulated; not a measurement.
{"film": "amorphous In–Ga–Zn oxide (In:Ga:Zn = 2:3:1)", "defect": "an oxygen vacancy", "method": "Plane-wave PAW DFT in VASP 6.6.1, with the potentials In_d, Ga_d_GW, Zn, O and H, at 450 eV, in a periodic amorphous cell of about 72 metal atoms, made self-consistent at the one k-point (¼, ¼, ¼). Each run begins with a rough one in PBEsol, which in a charged cell gives a BRMIX warning, as it starts from neutral atoms. Every run is a single point at a structure that r²SCAN relaxed in our DFT code, in a cell that a learned potential had quenched. A defect's structure is a minimum from a search about one site. It needn't be the lowest there, nor its charge the stable one. The cell has one defect for about 100 O, and a uniform background cancels any charge. Its O are matched to the perfect film's by the least movement, which also names any vacant site, and a distance from the defect is from the nearest of that site and its H. r²SCAN and LAK are meta-GGAs, and HSE06 is a screened hybrid. A hyperfine coupling, as ESR or ENDOR sees it, is between the cell's one unpaired electron and a nucleus, with the atoms at rest, scalar relativity and no spin–orbit coupling. It has an isotropic (Fermi contact) part and a dipolar one, and its principal values include both. The core's polarisation is included for O, and left out for the metals. The nuclear g-factors are 5.586 for ¹H, −0.758 for ¹⁷O, 1.231 for ¹¹⁵In, 1.344 for ⁶⁹Ga and 0.350 for ⁶⁷Zn, from PySCF's table. An atom's spin is that within its own sphere, so the atoms' spins add up to less than one, and H's small sphere holds only about 37% of a neutral H atom's. The spread is the share of the atoms over which the spin lies, by the participation ratio of their spins' sizes. The pattern's standard deviation is that in field of all the ESR lines together, resolved splittings included, from the couplings of all the cell's In, Ga and H, taken as those isotopes, over all directions, at a g of 2 and in a much greater field. It isn't one line's width, and where one nucleus gives most of it, ESR may see separate lines. In, Ga and Zn count as bonded to O within 2.65, 2.35 and 2.5 Å, and to H within 2.45, 2.2 and 2.25, and H to O within 1.3.", "film's_making": "The film is modelled by 8 cubic, periodic and stoichiometric cells of 174 atoms, with no surface and no hydrogen of their own. A learned potential cooled each from a melt, at 10 K/ps from 1,900 to 700 K, at no pressure. r²SCAN relaxed the cells to zero pressure, though a cube keeps a shear stress of about 1 GPa, and aged them: it put a vacancy (neutral, and +2) or a proton at each O, or a hydride beside each metal atom, relaxed, undid that and relaxed again, and kept any form that was over 0.04 eV lower with no O–O or metal–metal bond. A wider search can still find lower ones. A sputtered or ALD film isn't made so, and its structure may differ.", "known_errors": "Such a form is almost never the stable one, and many sites have none. Of about 2,100, 99% lay over the mean of the two neighbouring charges in HSE06, and a neutral H atom by 1.7 to 3.2 eV. In eight small radicals in r²SCAN, each element's largest principal values were on average within 3% of those of PySCF with all electrons. In another, whose spin lies in a p orbital of O, r²SCAN's isotropic part there was 50% too large, and HSE06's 4%. At a Zn with spin in its d shell, the core's term that is left out can exceed the isotropic coupling. In six defects' cells in r²SCAN, four k-points moved the largest isotropic coupling by at most 3%, though in three the gap closed, so a larger cell, which wasn't tried, might not hold the electron so. LAK's and HSE06's values are at r²SCAN's structure, and would differ at their own. No second code has repeated a film.", "lab_check": "Against the largest principal values at ten nuclei, of interstitial Zn in ZnSe, H in CaF₂, muonium in MgO and the radicals ZnH, GaO and InO, HSE06's median miss was 5%, with eight within 30%, which passes our bars of 15% and three quarters. r²SCAN's was 5%, and LAK's 6%. But the only Ga and In among them, in GaO and InO, were 46 and 68% too small in HSE06, 30 and 44% in r²SCAN, and 10 and 12% in LAK. We found no measured coupling of a vacancy, or in a film.", "series": "Hyperfine couplings: oxygen vacancies in amorphous In–Ga–Zn oxide (In:Ga:Zn = 2:3:1)", "cell": {"name": "cell 6, site 72, from a later search", "atoms_with_no_defect": "In24 Ga36 Zn12 O102", "side_Å": 13.13, "film's_density_g/cm³": 5.81}, "charge": "+1", "metals_about_the_vacant_site_in_the_perfect_film": "InGa2", "atoms_within_4_Å_of_the_defect_or_described_below,_by_their_numbers_in_this_cell,_xyz_in_Å": "the vacant site: 0.00 0.00 0.00; Ga 46: -0.28 0.66 -1.65; In 16: 1.91 -0.82 0.46; O 85: 0.32 -1.55 1.77; Ga 54: -1.52 -1.61 1.28; O 116: -0.92 2.24 -0.97; O 78: 1.22 0.61 -2.68; O 149: -1.78 -0.03 -2.48; O 114: -2.28 -2.09 -0.27; O 151: 2.48 -1.41 -1.44; O 140: 3.25 0.87 0.23; Ga 47: -3.05 -0.82 -1.35; O 142: -2.64 -0.47 2.20; O 143: -3.52 0.76 -0.49; O 166: 1.60 3.19 -0.67; O 147: 0.28 1.09 3.47; O 159: 2.46 -0.27 2.77; Ga 42: 0.71 -0.75 3.60; In 9: -3.14 -4.37 1.08; Zn 60: 0.44 -3.55 2.03", "electrons": "one more than O²⁻, OH⁻, H⁻ and H₂ need", "spin's_spread": {"r²SCAN": 0.054, "LAK": 0.055, "HSE06": 0.048}, "atom_with_the_most_spin_in_its_sphere": {"r²SCAN": "Ga 46", "LAK": "Ga 46", "HSE06": "Ga 46"}, "nuclei,_which_are_any_H_and_the_atoms_with_the_most_spin_or_contact_density": [{"nucleus": "⁶⁹Ga of atom 46", "neighbours": "O at 1.82, 1.84 and 1.84 Å; nearest metal Ga at 3.16 Å", "from_the_defect_Å": 1.8, "in_the_perfect_film": "O at 1.83, 1.84, 1.85 and 1.85 Å; nearest metal Ga at 3.14 Å", "moved_from_there_Å": 0.08, "spin_in_s,_p_and_d": {"r²SCAN": "0.049 0.067 0.010", "LAK": "0.049 0.063 0.010", "HSE06": "0.049 0.069 0.012"}, "isotropic_coupling_MHz": {"r²SCAN": 945, "LAK": 944, "HSE06": 923}, "principal_values_MHz": {"r²SCAN": [897, 900, 1039], "LAK": [893, 895, 1044], "HSE06": [875, 877, 1019]}}, {"nucleus": "¹¹⁵In of atom 16", "neighbours": "O at 2.07, 2.10, 2.17, 2.19 and 2.44 Å; nearest metal Ga at 3.13 Å", "from_the_defect_Å": 2.13, "in_the_perfect_film": "O at 2.09, 2.12, 2.16, 2.18, 2.28 and 2.30 Å; nearest metal Ga at 3.06 Å", "moved_from_there_Å": 0.11, "spin_in_s,_p_and_d": {"r²SCAN": "0.053 0.037 0.008", "LAK": "0.052 0.038 0.007", "HSE06": "0.060 0.038 0.009"}, "isotropic_coupling_MHz": {"r²SCAN": 1597, "LAK": 1455, "HSE06": 1681}, "principal_values_MHz": {"r²SCAN": [1552, 1559, 1681], "LAK": [1408, 1414, 1544], "HSE06": [1632, 1639, 1773]}}, {"nucleus": "¹⁷O of atom 78", "neighbours_(and_how_many_O_each_metal_has)": "Ga at 1.82 Å (3 O), Ga at 2.10 Å (5 O), In at 2.30 Å (5 O), In at 2.35 Å (6 O)", "from_the_defect_Å": 3.01, "in_the_perfect_film": "Ga at 1.83 Å (4 O), Ga at 2.06 Å (5 O), In at 2.27 Å (5 O), In at 2.30 Å (6 O)", "moved_from_there_Å": 0.11, "spin_in_s,_p_and_d": {"r²SCAN": "0.005 0.052 0.000", "LAK": "0.005 0.055 0.000", "HSE06": "0.005 0.049 0.000"}, "isotropic_coupling_MHz": {"r²SCAN": -40.0, "LAK": -41.6, "HSE06": -39.1}, "principal_values_MHz": {"r²SCAN": [-29.3, -29.7, -61.0], "LAK": [-30.9, -31.7, -62.3], "HSE06": [-28.8, -29.0, -59.6]}}, {"nucleus": "¹⁷O of atom 85", "neighbours_(and_how_many_O_each_metal_has)": "Ga at 1.90 Å (4 O), Zn at 2.03 Å (4 O), Ga at 2.03 Å (5 O), In at 2.19 Å (5 O)", "from_the_defect_Å": 2.37, "in_the_perfect_film": "Zn at 1.92 Å (4 O), Ga at 1.92 Å (4 O), Ga at 1.97 Å (5 O), In at 2.28 Å (6 O)", "moved_from_there_Å": 0.23, "spin_in_s,_p_and_d": {"r²SCAN": "0.009 0.036 0.000", "LAK": "0.009 0.042 0.000", "HSE06": "0.010 0.035 0.000"}, "isotropic_coupling_MHz": {"r²SCAN": -88, "LAK": -87, "HSE06": -92}, "principal_values_MHz": {"r²SCAN": [-81, -81, -103], "LAK": [-79, -79, -102], "HSE06": [-84, -84, -107]}}, {"nucleus": "⁶⁷Zn of atom 60", "neighbours": "O at 1.95, 2.00, 2.01 and 2.03 Å; nearest metal Zn at 2.71 Å", "from_the_defect_Å": 4.12, "in_the_perfect_film": "O at 1.92, 1.96, 1.96 and 2.01 Å; nearest metal Zn at 2.72 Å", "moved_from_there_Å": 0.1, "spin_in_s,_p_and_d": {"r²SCAN": "0.003 0.001 0.000", "LAK": "0.003 0.001 0.000", "HSE06": "0.002 0.001 0.000"}, "isotropic_coupling_MHz": {"r²SCAN": 13.1, "LAK": 11.4, "HSE06": 10.9}, "principal_values_MHz": {"r²SCAN": [12.8, 12.8, 13.7], "LAK": [11.1, 11.1, 12.0], "HSE06": [10.6, 10.7, 11.5]}}, {"nucleus": "¹¹⁵In of atom 9", "neighbours": "O at 2.08, 2.11, 2.18, 2.18 and 2.49 Å; nearest metal Ga at 3.20 Å", "from_the_defect_Å": 5.49, "in_the_perfect_film": "O at 2.07, 2.11, 2.20, 2.22, 2.43 and 2.43 Å; nearest metal Ga at 3.01 Å", "moved_from_there_Å": 0.34, "spin_in_s,_p_and_d": {"r²SCAN": "0.002 0.001 0.000", "LAK": "0.002 0.001 0.000", "HSE06": "0.002 0.001 0.000"}, "isotropic_coupling_MHz": {"r²SCAN": 57.6, "LAK": 43.3, "HSE06": 43.2}, "principal_values_MHz": {"r²SCAN": [56.8, 57.0, 58.9], "LAK": [42.6, 42.7, 44.5], "HSE06": [42.6, 42.7, 44.5]}}], "ESR_pattern's_standard_deviation_mT": {"whole": {"r²SCAN": 168.7, "LAK": 154.4, "HSE06": 176.8}, "without_the_nucleus_that_adds_most": {"r²SCAN": 39.4, "LAK": 38.7, "HSE06": 37.9}}, "run_times": ["r²SCAN single point with spin, and hyperfine couplings, in VASP (173 atoms): 2,248 s on 16 vCPUs (Intel Xeon).", "LAK single point with spin, and hyperfine couplings, in VASP (173 atoms): 2,562 s on 16 vCPUs (Intel Xeon).", "HSE06 single point with spin, and hyperfine couplings, in VASP (173 atoms): 3,177 s on 32 vCPUs (Intel Xeon)."]}